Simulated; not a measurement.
{"formula": "SrPt4P6", "space_group": "C2/c", "property": "band gap", "method": {"name": "HSE06, without phonons or spin–orbit coupling, but for the values that name the coupling", "program": "dft", "known_error": "In our tests on nine compounds of Pd, Pt or Ir without moments, none an oxide, fluoride or chloride, HSE06 missed the measured gap by 0.3 eV on average, either way."}, "notes": ["HSE06's band edges were sought on its k-mesh, at points where the ground state's bands lie at or near their edges, and where its own levels pointed to a narrower gap. So a place that symmetry doesn't fix is usually taken from those bands, and is only rough.", "The change that spin–orbit coupling makes to the gap is from HSE06 made self-consistent with it.", "Coordinates of k are in the reciprocal axes of the conventional cell."], "values": {"band_gap_eV": 0.79, "gap_type": "indirect", "valence_top_at": "near k = (0.81, 0, 0.11)", "conduction_bottom_at": "near k = (0.52, 0, 0.01)", "least_direct_gap_eV": 0.96, "least_direct_gap_at": "near k = (0.62, 0, −0.05)", "band_gap_with_spin_orbit_eV": 0.84, "least_direct_gap_with_spin_orbit_eV": 0.99}, "structure": {"cell": {"a": 8.299, "b": 8.016, "c": 11.497, "beta": 90.66}, "sites": [["Sr", "4e", 0, 0.0994, 0.25], ["Pt", "4a", 0, 0, 0], ["Pt", "4b", 0, 0.5, 0], ["Pt", "8f", 0.2148, 0.2076, 0.7502], ["P", "8f", 0.1094, 0.4794, 0.6947], ["P", "8f", 0.1376, 0.2461, 0.9488], ["P", "8f", 0.2493, 0.365, 0.447]], "relaxed_in": "r²SCAN", "starting_structure": "a calculated one from the Materials Project"}, "ground_state": {"method": "r²SCAN", "program": "dft", "energy_above_hull_meV_per_atom": 0, "band_gap_eV": 0.53, "band_gap_with_spin_orbit_eV": 0.58, "magnetic_order": "none"}, "notes_on_the_results": {"notes": ["At their nearest, the two edges' k-points lie 0.23 Å⁻¹ apart."]}, "run_times": {"this_property": ["HSE06 single point with band energies, 2 runs (22 atoms): 25 s (8 k-points, bands at 3 k-points) and 66 s (48 k-points, bands at 5 k-points) on 16 vCPUs (AMD EPYC).", "HSE06+SOC single point with band energies (22 atoms, 8 k-points, bands at 3 k-points): 1.7 min on 32 vCPUs (AMD EPYC).", "Together these used 79 vCPU-minutes."]}}